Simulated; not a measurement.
{"formula": "VSbO4", "space_group": "Pnna", "property": "refractive index and optical absorption", "method": {"name": "r²SCAN by independent particles, moved to HSE06's gap, without excitons, local fields, phonons or spin–orbit coupling", "program": "dft", "known_error": "In our tests on 54 crystals with direct gaps over 1.2 eV, it missed the refractive index measured below the gap by 3% on average, while Abbe numbers were about a quarter too high, and absorption near the edge was often only half the measured."}, "notes": ["If p, d or f levels of Sb form a band edge, spin–orbit coupling mixes them, which can brighten a weak or forbidden transition, though not one that parity forbids, and can shrink the spread between polarisations.", "The onsets share the error of HSE06's gap. In our tests on 25 oxides of early transition metals to which it gave 2 to 4 eV, HSE06 missed the measured gap, mostly an edge of absorption, by 0.4 eV on average, and was usually too wide.", "The remaining notes are on the crystal's structure and ground state.", "The gap in r²SCAN is typically 20 to 30% too narrow, by our tests."], "caution": "The crystal's structure or ground state is in some doubt; see the notes after the results.", "structure": {"cell": {"a": 5.531, "b": 11.317, "c": 4.79}, "sites": [["V", "4d", 0.1555, 0.25, 0.25], ["Sb", "4c", 0.25, 0, 0.7019], ["O", "8e", 0.0789, 0.0986, 0.4105], ["O", "8e", 0.1602, 0.7021, 0.4982]], "relaxed_in": "r²SCAN", "starting_structure": "a guess, made by putting other elements into another crystal's structure, and relaxing or resizing it with learned potentials"}, "values": {"refractive_index_at_long_wavelengths": 2.5, "electronic_permittivity": 6.24, "refractive_index_at_589_nm": 2.7, "refractive_index_at_589_nm_by_polarisation": {"along a": 2.59, "along b": 2.76, "along c": 2.76}, "birefringence_at_long_wavelengths": 0.132, "birefringence_at_589_nm": 0.174, "abbe_number": null, "onset_of_direct_absorption_at_1_per_μm_eV": 2.6, "onset_above_band_gap_eV": 0.21, "onset_of_direct_absorption_at_10_per_μm_eV": 3.06, "direct_absorption_at_589_nm_per_μm": 0, "efficiency_of_an_ideal_solar_cell_0.5_μm_thick_by_direct_absorption_percent": 9.9}, "ground_state": {"method": "r²SCAN", "program": "dft", "energy_above_hull_meV_per_atom": 22, "magnetic_order": "none"}, "notes_on_the_results": {"notes": ["Every transition is moved up by 0.75 eV, which makes the least direct gap 2.51 eV, as in HSE06. The band gap in HSE06 is 2.38 eV, and without phonons nothing is absorbed between the two.", "The transition across r²SCAN's least direct gap, at Γ, is forbidden or nearly so: its Kane energy 2|p|²/m is under 0.01 eV. The first transition at that point whose mean Kane energy is 1 eV or more lies 1.63 eV higher.", "Some polarisation reaches 1 per μm at 2.56 eV, and at 2.75 eV all of them do, a spread of 0.18 eV. By axis, it is first reached at 2.56 eV along a, 2.59 eV along b and 2.75 eV along c.", "Up to 10 eV, the mean ε₂, smoothed by 0.1 eV, has peaks of 7.3 at 4.6 eV and 7.0 at 7.5 eV.", "The mean index rises by 0.2634 from 656 to 486 nm, for an Abbe number of 6.5, which doesn't count, since the crystal absorbs at or near those wavelengths.", "Sunlight (AM1.5G) offers 7.7 mA/cm² above the band gap of 2.38 eV, of which a film 500 nm thick on a mirror, with no reflection at its front, absorbs 5.2 by direct transitions. With only the radiative loss of a perfect absorber with that gap, a film's efficiency would be 9.9%.", "The remaining notes are on the crystal's structure and ground state.", "The crystal lies 22 meV per atom above another structure of this formula, one from the Materials Project in space group I4_1md."]}, "run_times": {"this_property": ["HSE06 single point with band energies (24 atoms, 32 k-points, bands at 2 k-points): 53 s on 16 vCPUs (AMD EPYC).", "r²SCAN single point with independent-particle optics (24 atoms, 60 k-points, 30-point k-mesh for the optics, 191 bands, k·p interpolation between the k-points): 93 s on 4 vCPUs (AMD EPYC).", "r²SCAN single point with independent-particle optics (24 atoms, 60 k-points, 1 k-point for the optics, 54 empty bands): 29 s on 4 vCPUs (AMD EPYC).", "Together these used 22 vCPU-minutes."]}}